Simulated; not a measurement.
{"formula": "Ni14AlGe", "space_group": "P4/mmm", "property": "relaxed structure and formation energy", "method": {"name": "r²SCAN", "program": "dft", "known_error": "On magnetic metals in our tests, it missed measured formation enthalpies by 0.08 eV per atom and volumes by 2% on average. Its competing phases and elements may have used any of our builds. Put on one zero, their energies agreed within 0.13 meV per atom in nine of ten, but about one magnetic run in fifty ended in another state."}, "notes": ["A learned potential took the relaxation's first steps, and DFT finished it. No distortion of lower symmetry was looked for, except any that an order of spins or orbitals brings, so the crystal may be unstable against one.", "The hull is built from a list of measured and predicted phases of these elements, in the same method. Most of those were relaxed by a learned potential and then loosely by DFT, which in a few left the potential's cell as it was.", "In our tests the cohesive energies of 22 transition metals missed by 0.4 eV per atom on average, and a compound carries its elements' errors in proportion.", "The states at the Fermi level are averaged over about 0.1 eV.", "A label such as Ni1 counts that element's sites, in the structure's order.", "The formation energy is relative to ferromagnetic fcc Ni, fcc Al and diamond Ge.", "Our list of phases has no other structure of this formula, so none was compared.", "r²SCAN can give a metal moments that are too large, or that the real one lacks, and can choose the wrong order."], "values": {"formation_energy_eV_per_atom": -0.136, "energy_above_hull_meV_per_atom": 31, "cohesive_energy_eV_per_atom": 4.67, "band_gap_eV": 0.0, "states_at_fermi_level_per_eV_per_atom": 1.14, "unenhanced_sommerfeld_coefficient_mJ_per_K2_per_mol_of_atoms": 2.68, "density_g_per_cm3": 8.86, "volume_Å3_per_atom": 10.79, "magnetic_order": "ferromagnetic", "kind_of_order_is_decided_in_this_method": true, "net_moment_μB_per_formula_unit": 8.06, "dimensions_of_bonding": 3, "is_polar": false, "nearest_neighbours_Å": {"Ni–Ni": 2.46, "Ni–Al": 2.48, "Ni–Ge": 2.48}, "neighbours": {"Ni1, Ni2 and Ni4": "12 Ni at 2.46 to 2.48 Å [cuboctahedron]", "Ni3": "2 Al at 2.48 Å, 2 Ge at 2.48 Å and 8 Ni at 2.50 Å [cuboctahedron]", "Ni5": "10 Ni (4 at 2.46, 4 at 2.48 and 2 at 2.50 Å), 1 Al at 2.50 Å and 1 Ge at 2.50 Å [cuboctahedron]", "Al": "12 Ni (4 at 2.48 and 8 at 2.50 Å) [cuboctahedron]", "Ge": "12 Ni (4 at 2.48 and 8 at 2.50 Å) [cuboctahedron]"}, "shortest_distances_of_other_pairs_Å": {"Al–Ge": 3.51}, "lowest_mixture_of_other_formulas": [{"formula": "Ni6AlGe", "space_group": "P4/mmm", "share_of_atoms": 0.5, "formation_energy_eV_per_atom": -0.335, "structure_is_from": "the Materials Project"}, {"formula": "Ni", "share_of_atoms": 0.5}], "energy_above_that_mixture_meV_per_atom": 31}, "structure": {"cell": {"a": 4.969, "c": 6.995}, "sites": [["Ni", "1a", 0, 0, 0], ["Ni", "1c", 0.5, 0.5, 0], ["Ni", "2e", 0, 0.5, 0.5], ["Ni", "2f", 0, 0.5, 0], ["Ni", "8r", 0.25, 0.25, 0.2452], ["Al", "1b", 0, 0, 0.5], ["Ge", "1d", 0.5, 0.5, 0.5]], "relaxed_in": "r²SCAN", "before_relaxation": {"source": "a calculated one from the Alexandria database", "space_group": "P4/mmm", "cell": {"a": 5.034, "c": 7.019}, "sites": [["Ni", "1a", 0, 0, 0], ["Ni", "1c", 0.5, 0.5, 0], ["Ni", "2e", 0, 0.5, 0.5], ["Ni", "2f", 0, 0.5, 0], ["Ni", "8r", 0.25, 0.25, 0.2464], ["Al", "1b", 0, 0, 0.5], ["Ge", "1d", 0.5, 0.5, 0.5]]}}, "notes_on_the_results": {"notes": ["The relaxed crystal is itself among the listed phases, one from Alexandria."]}, "run_times": {"relaxation_and_ground_state": ["The learned potential PET-OMat, first guess at the structure, which DFT may not use (16 atoms): 8 s on 4 vCPUs (Intel Xeon).", "r²SCAN single point, 13 runs (16 atoms): from 13 s (245 k-points, light settings) to 69 s (245 k-points, spin-polarised, light settings) on 4 vCPUs (Intel Xeon), summing to 7.2 min.", "r²SCAN single point, 4 runs (spin-polarised): from 27 s (32 atoms, 100 k-points, light settings) to 76 s (32 atoms, 600 k-points) on 16 vCPUs, summing to 3.3 min.", "r²SCAN relaxation, 3 runs: from 22 s (16 atoms, 216 k-points, 6 steps) to 1.9 min (32 atoms, 128 k-points, spin-polarised, 5 steps) on 16 vCPUs (Intel Xeon), summing to 2.8 min.", "r²SCAN single point with band energies (16 atoms, 1,200 k-points, bands at 144 k-points, spin-polarised): 93 s on 16 vCPUs (Intel Xeon).", "Together these used 2.5 vCPU-hours."]}}